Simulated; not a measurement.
{"formula": "Cs2K2OBr2", "space_group": "I4/mmm", "property": "band gap", "method": {"name": "HSE06, without phonons or spin–orbit coupling, but for the values that name the coupling", "program": "dft", "known_error": "In our tests on 150 semiconductors to which it gave 1 to 4 eV, HSE06 missed the measured gap by 0.3 eV on average, and was up to about 1 eV too narrow in ionic ones."}, "values": {"band_gap_eV": 2.51, "gap_type": "direct", "valence_top_at": "Γ", "conduction_bottom_at": "Γ", "least_direct_gap_eV": 2.51, "band_gap_with_spin_orbit_eV": 2.5}, "structure": {"cell": {"a": 5.234, "c": 17.642}, "sites": [["Cs", "4e", 0, 0, 0.1557], ["K", "4c", 0, 0.5, 0], ["O", "2a", 0, 0, 0], ["Br", "4e", 0, 0, 0.3713]], "relaxed_in": "r²SCAN+rVV10", "starting_structure": "a calculated one, made by putting other elements into a structure from the Materials Project or the Crystallography Open Database and relaxing it with the learned potential PET-OMat"}, "ground_state": {"method": "r²SCAN+rVV10", "program": "dft", "energy_above_hull_meV_per_atom": 0, "band_gap_eV": 1.63, "magnetic_order": "none"}, "notes_on_the_results": {"notes": ["The gap with spin–orbit coupling is HSE06's, less the 0.01 eV that the coupling takes from the gap in r²SCAN on this structure."]}, "run_times": {"this_property": ["HSE06 single point with band energies (7 atoms, 75 k-points, bands at 4 k-points): 11 s on 16 vCPUs (AMD EPYC).", "r²SCAN single point, 2 runs (7 atoms): 4 s (36 k-points) and 8 s (147 k-points) on 4 vCPUs (AMD EPYC).", "r²SCAN single point with band energies, 2 runs (7 atoms, 36 k-points): 6 s (bands at 4 k-points) and 9 s (bands at 49 k-points) on 4 vCPUs (AMD EPYC).", "r²SCAN+SOC single point with band energies (7 atoms, 36 k-points, with a search for the band edges over many further k-points): 7 s on 16 vCPUs (AMD EPYC).", "Together these used 6.6 vCPU-minutes.", "Of these, the runs added for a study of the band edges with spin–orbit coupling (methods run: r²SCAN, r²SCAN+SOC) used 3.7 vCPU-minutes.", "A calculation may also rest on runs that weren't added for it."]}}